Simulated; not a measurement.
{"formula": "Na3Cd2RuO6", "space_group": "C2/m", "property": "magnetic ordering temperature, exchange couplings and magnons", "method": {"name": "r²SCAN linear response, with a classical Monte Carlo", "program": "The DFT code and UppASD 6.0.2"}, "notes": ["These values belong to the calculated collinear order, which may well not be the real one, and another order would have others.", "The spins are turned slightly, with all the electrons free to relax, and the energy is mapped on E = −Σ J e·e over pairs of unit vectors, so a positive J favours parallel spins.", "The model leaves out anisotropy, which can hold a collinear order against a small gain.", "The Curie–Weiss temperature is much rougher than an ordering temperature, and can have the wrong sign where couplings compete.", "A coupling's neighbours are the number of such pairs that an atom of its first site has, on average.", "With the same couplings, quantum spins S would have mean-field and Curie–Weiss temperatures (S + 1)/S times as large as these classical ones.", "An element's sites are numbered as they come in the structure.", "The remaining notes are on the crystal's structure and ground state.", "r²SCAN can choose the wrong magnetic order, or give one to a crystal that really has none."], "caution": "Some of these results are doubtful; see the notes after them.", "values": {"neel_temperature_K": null, "mean_field_temperature_K": null, "curie_weiss_temperature_K": -195, "model_keeps_the_order": false, "magnon_bandwidth_meV": null, "mean_spins_with_what_they_induce_μB": {"Ru": 2.93}, "chief_couplings": [{"pair": "Ru–Ru", "distance_Å": 5.64, "neighbours": 4, "spins": "half opposed", "J_meV": -7.4}, {"pair": "Ru–Ru", "distance_Å": 5.66, "neighbours": 2, "spins": "opposed", "J_meV": -9.0}, {"pair": "Ru–Ru", "distance_Å": 5.68, "neighbours": 2, "spins": "parallel", "J_meV": -0.7}, {"pair": "Ru–Ru", "distance_Å": 6.5, "neighbours": 2, "spins": "opposed", "J_meV": -0.8}]}, "structure": {"cell": {"a": 5.658, "b": 9.763, "c": 5.675, "beta": 109.98}, "sites": [["Na", "2a", 0, 0, 0], ["Na", "4g", 0, 0.3337, 0], ["Cd", "4h", 0, 0.1671, 0.5], ["Ru", "2d", 0, 0.5, 0.5], ["O", "4i", 0.2821, 0, 0.707], ["O", "8j", 0.2162, 0.3552, 0.7158]], "relaxed_in": "r²SCAN", "starting_structure": "a calculated one, made by putting other elements into a structure from the Materials Project or the Crystallography Open Database and relaxing it with the learned potential PET-OMat"}, "ground_state": {"method": "r²SCAN", "program": "dft", "energy_above_hull_meV_per_atom": 12, "magnetic_order": "antiferromagnetic"}, "notes_on_the_results": {"notes": ["In this calculation it is an insulator. The moments on O1 (0.11 μB) and O2 (0.11 μB) count as induced, and not as spins. Induced moments are by Hirshfeld's partitioning.", "All of one atom's couplings add up to: Ru +18.6 meV. In such a sum each counts as positive where it favours this order. The model fades them out between 7 and 14 Å, and each sum is of the faded ones, though the chief couplings are given whole. In the model, parallel spins lie 34 meV per spin above this order, with the structure held.", "Cooled in UppASD, the model ends in a spiral or canted state, 3.4 meV per spin below this order. That gain is 27.1% of the cooled state's energy. In that state the Ru–Ru pairs at 5.64 Å that are parallel in this order have a mean cosine of −0.50, and the Ru–Ru pairs at 5.64 Å that are opposed in this order have a mean cosine of −0.43.", "In a classical Monte Carlo (UppASD) the cooled state orders at 40 K, against 97 K in mean field. Since that state isn't the collinear order that was calculated, neither of its temperatures is given as a value. Couplings from small turns may not hold so far from the calculated order, so they suggest only that turning some spins would lower it.", "The response is on a k-mesh of 75 points, with a smearing of 0.05 eV.", "The remaining notes are on the crystal's structure and ground state.", "A non-collinear magnetic order, of which none was calculated, is likely to be lower.", "Without a U, the gap in r²SCAN of a compound with moments on an open d shell can be several times too narrow.", "The ground state leaves out spin–orbit coupling, which is strong on Ru, and can change or remove the moments, and with them the order and any gap."]}, "run_times": {"this_property": ["r²SCAN single point (24 atoms, 75 k-points, spin-polarised, light settings): 14 s on 16 vCPUs (Intel Xeon).", "r²SCAN single point with exchange couplings (24 atoms, 75 k-points, spin-polarised): 90 s on 16 vCPUs (Intel Xeon).", "UppASD, classical Heisenberg Monte Carlo temperature scan with the model's ground state (2 spins and 72 couplings per cell, supercells of some thousands of spins): 15 min on 2 vCPUs (AMD EPYC).", "Together these used 58 vCPU-minutes."]}}